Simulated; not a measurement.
{"material": "amorphous SiO₂/largely crystalline HfO₂ with an oxide layer of V, at 3.6×10¹⁴ cations/cm²", "family": "thinner and thicker dipole layers between amorphous silica and largely crystalline hafnia", "design": {"dopant": "V", "codopant": null, "share": 50, "cations": 4}, "added_cations_1e14_per_cm2": {"V": 3.63}, "method": "Learned potentials made this structure. NEP89 quenched the two films, and PET-MAD relaxed them, and then, with every mass set to 25 u, melted the middle of the stack at 5000 K, held it at 3200 K for 4.5 ps, cooled it to 1400 K in 9 ps and then to 100 K, and relaxed it. r²SCAN at 500 eV (PAW, Γ point, dipole correction) then relaxed it for up to 12 steps, towards 0.12 eV/Å. Atoms tagged 0 stayed where the potentials put them, and those tagged 2 moved as one body. The undoped stacks' and crystalline oxides' values were calculated beforehand in the DFT code, with the same PAW files. A threshold shift is the vacuum step of a blank, which is the same stack with a layer of HfO₂, less this stack's. The blank's layer has as many cations as this one. What HSE06 adds to the blank is taken from a blank with eight. No cell was tested for whether bonds still join the silica to the hafnia.", "check_against_measurements": "At this dose the method failed its check. With La, Al and Y, mean shifts from the blank were 0.165 V off, where predicting no shift gives 0.166, though the three came out in the measured order. From the stack with no layer, which wasn't the check's zero, they were 0.05 V off. The measured values were interpolated or scaled from other doses, and the other elements and quantities are unchecked at this one. No measured shift was compared for V.", "limits": "There is no silicon channel, gate metal or fixed charge, and the layer was put at the interface by hand. The potentials have no explicit long-range electrostatics. PET-MAD's energies favour large dipoles more than r²SCAN's do, so it probably exaggerates differences between layers. The slab's free faces can set its gap. The melt's height is fixed by an assumed volume for each oxide, which the added thickness mostly repeats.", "note": "This is one small glass. Its step scatters from glass to glass by 0.6 to 1.2 V, depending on the layer, so only the mean of many is a prediction. A state's shares are as the DFT code divides it among the atoms, and another division would give other shares.", "zero_of_the_shifts": "The blank only adds HfO₂ to HfO₂, which should shift nothing, yet its vacuum step lies 0.21 ± 0.05 V from that of the stack with no layer, for an unknown cause. So the zero of these shifts is unsure by about that much, and those from the blank were mostly more negative than the measured ones. This layer's mean shift is negative from the blank and positive from the stack with no layer, so the calculation doesn't show which way it moves a threshold.", "threshold_shift_of_all_cells_V": {"mean": -0.183, "standard_error": 0.064, "cells": 127, "mean_from_the_stack_with_no_layer": 0.032}, "r2SCAN": {"vacuum_step_hafnia_less_silica_eV": -2.231, "slab_gap_eV": 0.985, "highest_filled_state_shares": {"O": 0.95, "Si": 0.05, "Hf": 0.0, "V": 0.0}, "lowest_empty_state_shares": {"O": 0.24, "Si": 0.0, "Hf": 0.02, "V": 0.74}, "threshold_shift_V": 1.567, "largest_force_left_eV_per_angstrom": 0.092, "dopants": {"V": {"effective_coordination_number": 4.25, "oxygen_bond_angstrom": 1.765, "share_of_its_oxygens_on_Si": 0.11, "share_of_its_oxygens_on_Hf": 0.83}}, "Si_O_Si_bridges": 43, "oxygens_on_one_Si": 11, "O_O_bonds": 0}, "structure_from_the_learned_potentials": {"cell_angstrom": [10.5, 10.5, 28.0], "elements": "O Si Si O Si Si O O O O O O O O Si Si O Si O O Si O Si O O O O O O O O O Si Si Si Si O Si O O O O O O O O O Si Si Si O O Si O Si Si Si O O Si O Si O O O O O O O O Si O O O O Hf O Hf Hf O O Hf O O Hf O O O O O O O O O Hf O O O O Hf Hf O Hf Hf Hf O O Hf O Hf O O Hf Hf Hf O Hf O Hf Hf O Hf O O O O O O O O O O O O Hf O O Hf O O Hf Hf O O V V O O V O O O O V O O O O", "tags": "00111101010010011110101010000111100000111001111110000100010111100000100121211221211121122222111212121221122221222221121211111112212111122221121211111111111111", "positions_angstrom": [[3.792, 8.636, 7.549], [7.759, 6.128, 5.816], [9.258, 1.042, 9.138], [4.17, 4.921, 14.53], [10.325, 8.8, 8.715], [0.158, 10.214, 11.195], [2.529, 9.743, 5.62], [3.903, 5.348, 9.691], [0.84, 8.974, 7.423], [9.686, 7.328, 8.857], [9.82, 1.981, 7.951], [0.315, 0.647, 5.931], [1.481, 10.424, 12.168], [5.934, 2.507, 5.525], [5.158, 8.145, 8.29], [5.673, 1.895, 13.319], [8.04, 3.702, 11.663], [3.233, 1.08, 8.967], [2.328, 4.04, 17.142], [5.305, 6.587, 7.908], [7.82, 7.801, 18.138], [7.894, 6.068, 7.427], [4.471, 5.463, 11.181], [7.062, 10.428, 5.479], [6.208, 3.17, 9.684], [6.581, 5.103, 5.367], [7.075, 1.338, 7.677], [5.059, 8.904, 5.242], [7.426, 7.683, 5.407], [5.105, 8.389, 9.883], [10.424, 1.042, 10.319], [5.867, 0.379, 10.226], [7.183, 4.27, 10.383], [0.003, 4.905, 5.954], [1.467, 10.311, 6.704], [2.9, 5.617, 5.749], [6.392, 8.9, 7.547], [5.436, 4.038, 5.833], [3.6, 4.256, 11.878], [3.934, 6.689, 12.093], [7.93, 1.504, 9.862], [0.161, 3.307, 5.801], [8.515, 2.015, 5.628], [6.093, 5.307, 11.094], [9.435, 10.002, 12.253], [0.51, 8.998, 10.199], [2.887, 2.316, 10.066], [7.912, 2.766, 12.907], [6.315, 1.55, 9.128], [7.073, 1.446, 6.059], [10.377, 5.223, 7.553], [4.625, 1.343, 8.257], [3.629, 8.592, 5.913], [8.412, 5.008, 9.591], [6.535, 8.962, 5.908], [9.963, 1.967, 6.331], [4.356, 5.309, 8.172], [2.148, 2.352, 12.707], [9.2, 5.596, 5.233], [3.271, 2.719, 11.566], [3.318, 10.305, 10.016], [4.748, 9.807, 10.631], [9.221, 9.982, 8.591], [1.372, 5.433, 5.281], [4.016, 4.548, 5.162], [2.956, 5.472, 7.374], [5.168, 4.098, 7.448], [2.117, 0.875, 7.778], [9.19, 2.249, 13.654], [3.246, 7.139, 5.341], [9.157, 5.873, 8.406], [6.992, 9.384, 14.33], [4.339, 7.359, 22.838], [9.522, 9.047, 14.992], [0.841, 10.174, 22.794], [5.953, 4.825, 15.419], [7.239, 6.168, 14.731], [0.841, 3.554, 21.304], [4.341, 8.805, 21.316], [6.367, 1.474, 17.849], [6.093, 4.969, 20.822], [2.379, 9.921, 18.636], [7.645, 3.502, 19.133], [4.314, 7.633, 14.927], [4.34, 3.553, 21.306], [4.319, 4.05, 19.09], [2.769, 10.226, 14.448], [6.093, 10.218, 20.832], [0.84, 4.919, 22.779], [7.838, 10.173, 22.793], [7.843, 4.92, 22.779], [2.591, 4.967, 20.823], [5.113, 1.047, 14.555], [6.493, 3.298, 13.78], [4.766, 1.258, 16.693], [7.838, 2.115, 22.834], [1.55, 7.696, 14.29], [7.838, 7.36, 22.837], [4.582, 3.152, 16.05], [6.09, 6.215, 22.409], [9.851, 10.388, 18.792], [4.339, 2.113, 22.837], [0.841, 8.807, 21.319], [7.9, 7.868, 15.415], [1.161, 2.203, 17.712], [2.591, 2.439, 21.021], [9.591, 7.692, 21.027], [7.84, 8.806, 21.318], [9.589, 10.219, 20.837], [4.931, 9.444, 14.213], [6.09, 7.692, 21.026], [2.59, 10.22, 20.834], [9.59, 6.214, 22.409], [9.589, 0.972, 22.418], [2.59, 6.215, 22.409], [1.168, 3.736, 19.116], [6.339, 4.868, 18.72], [0.84, 2.115, 22.833], [8.748, 0.204, 13.94], [6.09, 0.968, 22.416], [0.713, 8.946, 19.201], [4.408, 7.894, 17.183], [8.17, 9.111, 19.03], [1.001, 1.054, 19.294], [9.46, 1.861, 17.921], [4.767, 9.783, 16.309], [7.364, 6.518, 18.96], [9.59, 2.44, 21.023], [4.344, 10.171, 22.79], [1.818, 4.888, 14.607], [4.342, 4.919, 22.779], [7.986, 1.409, 15.864], [0.659, 0.01, 17.099], [3.069, 1.225, 17.764], [3.016, 6.458, 13.832], [9.591, 4.967, 20.821], [6.089, 2.44, 21.022], [7.839, 3.554, 21.304], [2.591, 7.693, 21.026], [2.456, 8.626, 16.92], [1.099, 9.197, 15.462], [2.59, 0.97, 22.416], [2.053, 2.283, 15.381], [0.84, 7.36, 22.838], [2.731, 4.79, 18.914], [7.802, 2.28, 17.285], [4.126, 8.856, 18.948], [9.003, 7.517, 17.07], [2.813, 3.81, 15.489], [7.099, 1.259, 12.774], [7.205, 3.877, 16.737], [4.725, 9.587, 12.26], [2.954, 6.303, 18.356], [1.782, 0.864, 13.568], [0.358, 0.505, 14.416], [4.618, 1.979, 12.144], [6.613, 8.178, 17.036], [5.327, 5.872, 17.06]]}, "structure_after_r2SCAN": {"cell_angstrom": [10.5, 10.5, 28.0], "elements": "O Si Si O Si Si O O O O O O O O Si Si O Si O O Si O Si O O O O O O O O O Si Si Si Si O Si O O O O O O O O O Si Si Si O O Si O Si Si Si O O Si O Si O O O O O O O O Si O O O O Hf O Hf Hf O O Hf O O Hf O O O O O O O O O Hf O O O O Hf Hf O Hf Hf Hf O O Hf O Hf O O Hf Hf Hf O Hf O Hf Hf O Hf O O O O O O O O O O O O Hf O O Hf O O Hf Hf O O V V O O V O O O O V O O O O", "tags": "00111101010010011110101010000111100000111001111110000100010111100000100121211221211121122222111212121221122221222221121211111112212111122221121211111111111111", "positions_angstrom": [[3.792, 8.636, 7.549], [7.759, 6.128, 5.816], [9.305, 1.018, 9.148], [4.372, 4.514, 14.566], [10.354, 8.769, 8.706], [0.285, 10.138, 11.141], [2.529, 9.743, 5.62], [3.96, 5.248, 9.71], [0.84, 8.974, 7.423], [9.679, 7.319, 8.879], [9.82, 1.981, 7.951], [0.315, 0.647, 5.931], [1.609, 10.32, 12.123], [5.934, 2.507, 5.525], [5.158, 8.145, 8.29], [5.827, 1.551, 13.242], [8.12, 3.54, 11.657], [3.241, 1.062, 8.968], [2.58, 3.506, 17.066], [5.305, 6.587, 7.908], [8.145, 7.24, 17.959], [7.894, 6.068, 7.427], [4.57, 5.35, 11.173], [7.062, 10.428, 5.479], [6.24, 3.121, 9.692], [6.581, 5.103, 5.367], [7.075, 1.338, 7.677], [5.059, 8.904, 5.242], [7.426, 7.683, 5.407], [5.126, 8.34, 9.881], [10.487, 0.993, 10.323], [5.894, 0.334, 10.186], [7.269, 4.169, 10.395], [0.003, 4.905, 5.954], [1.467, 10.311, 6.704], [2.9, 5.617, 5.749], [6.392, 8.9, 7.547], [5.436, 4.038, 5.833], [3.636, 4.185, 11.939], [4.096, 6.58, 12.106], [7.969, 1.467, 9.866], [0.161, 3.307, 5.801], [8.515, 2.015, 5.628], [6.182, 5.186, 11.141], [9.594, 9.799, 12.183], [0.645, 8.948, 10.128], [2.93, 2.261, 10.13], [8.06, 2.449, 12.785], [6.328, 1.524, 9.115], [7.073, 1.446, 6.059], [10.377, 5.223, 7.553], [4.625, 1.343, 8.257], [3.629, 8.592, 5.913], [8.453, 4.969, 9.599], [6.535, 8.962, 5.908], [9.963, 1.967, 6.331], [4.356, 5.309, 8.172], [2.34, 2.137, 12.826], [9.2, 5.596, 5.233], [3.362, 2.604, 11.632], [3.348, 10.268, 9.995], [4.78, 9.764, 10.593], [9.25, 9.954, 8.629], [1.372, 5.433, 5.281], [4.016, 4.548, 5.162], [2.956, 5.472, 7.374], [5.168, 4.098, 7.448], [2.117, 0.875, 7.778], [9.341, 1.93, 13.53], [3.246, 7.139, 5.341], [9.157, 5.873, 8.406], [7.173, 8.962, 14.195], [4.664, 6.676, 22.724], [9.742, 8.693, 14.829], [1.167, 9.49, 22.679], [6.207, 4.386, 15.369], [7.469, 5.724, 14.646], [1.166, 2.87, 21.189], [4.667, 8.122, 21.202], [6.602, 0.941, 17.777], [6.418, 4.285, 20.707], [2.687, 9.323, 18.545], [7.95, 2.872, 19.007], [4.513, 7.188, 14.817], [4.666, 2.869, 21.191], [4.633, 3.451, 18.958], [2.919, 9.757, 14.359], [6.418, 9.535, 20.717], [1.166, 4.236, 22.664], [8.164, 9.489, 22.678], [8.168, 4.237, 22.664], [2.916, 4.284, 20.708], [5.288, 0.632, 14.443], [6.678, 2.921, 13.76], [5.015, 0.782, 16.589], [8.164, 1.432, 22.72], [1.704, 7.147, 14.281], [8.164, 6.676, 22.723], [4.844, 2.69, 15.987], [6.415, 5.532, 22.294], [10.147, 9.756, 18.695], [4.664, 1.43, 22.722], [1.166, 8.124, 21.204], [8.157, 7.456, 15.224], [1.449, 1.581, 17.617], [2.917, 1.755, 20.907], [9.916, 7.009, 20.912], [8.166, 8.123, 21.203], [9.915, 9.536, 20.722], [5.111, 9.017, 14.083], [6.415, 7.009, 20.911], [2.915, 9.536, 20.72], [9.915, 5.53, 22.294], [9.914, 0.288, 22.303], [2.916, 5.531, 22.294], [1.478, 3.08, 19.033], [6.658, 4.307, 18.599], [1.166, 1.432, 22.719], [8.895, -0.108, 13.898], [6.415, 0.284, 22.301], [1.03, 8.324, 19.077], [4.722, 7.413, 17.023], [8.47, 8.49, 18.939], [1.277, 0.436, 19.212], [9.69, 1.222, 17.83], [5.064, 9.32, 16.179], [7.766, 5.908, 18.75], [9.915, 1.757, 20.908], [4.67, 9.488, 22.676], [2.028, 4.356, 14.59], [4.667, 4.235, 22.664], [8.177, 0.984, 15.764], [0.944, -0.532, 17.008], [3.361, 0.652, 17.709], [3.185, 5.976, 13.763], [9.917, 4.284, 20.707], [6.414, 1.756, 20.908], [8.165, 2.871, 21.19], [2.916, 7.01, 20.912], [2.757, 8.128, 16.793], [1.338, 8.733, 15.351], [2.916, 0.286, 22.302], [2.373, 1.708, 15.362], [1.166, 6.676, 22.723], [3.027, 4.164, 18.819], [8.043, 1.769, 17.27], [4.436, 8.243, 18.836], [9.32, 7.091, 16.859], [3.071, 3.315, 15.42], [7.238, 0.945, 12.642], [7.416, 3.395, 16.701], [4.809, 9.51, 12.205], [3.165, 5.691, 18.331], [1.978, 0.571, 13.62], [0.527, 0.203, 14.394], [4.762, 1.905, 12.128], [6.92, 7.677, 16.898], [5.588, 5.404, 17.032]]}, "run_times": ["melt and quench of 2 cells with the learned potential PET-MAD, 64 runs (158 atoms): 4,164 to 5,514 s each on 4 vCPUs (AMD EPYC).", "r²SCAN relaxation, 128 runs (158 atoms): 107 to 878 s each on 16 vCPUs (AMD EPYC, Intel Xeon).", "HSE06 single point, 4 runs (158 atoms): 490 to 1,251 s each on 16 vCPUs (AMD EPYC, Intel Xeon)."]}